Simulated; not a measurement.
{"formula": "Si", "crystal": "Si", "space_group": "Fd-3m", "property": "how much a point defect lowers the lattice thermal conductivity", "of": {"defect": "Ce on Si's site", "site": "8a (0.125, 0.125, 0.125)", "charge": 1, "unpaired_electrons": 1, "masses_amu": {"Ce": 140.1, "Si": 28.1}, "1e20_per_cm3_as_percent_of_the_atoms": 0.2}, "method": {"programs": "VASP 6.6.1, with our own scripts for the relaxations and force constants", "steps": ["The defect's spin and starting structure were taken from a separate search of ours in VASP, among several structures.", "The aim was to relax it in r²SCAN in supercells of 64 and 216 sites, and in HSE06 and PBEsol in 64, in a uniform background charge, and to take its force constants from moving the nearby atoms by ±0.02 Å, for its scattering of phonons. The runs have a cutoff of 420 eV and one k-point, away from Γ, but for r²SCAN's relaxation in the small supercell, which has 4 symmetric ones."], "sites_in_the_supercells": {"small": 64, "large": 216}}, "no_result": "Its force constants in r²SCAN, in the small supercell, leave one distortion unstable, but relaxing along that gained under 1 meV. So either its well is too flat for these force constants to resolve, or the single k-point has softened it, and no harmonic scattering rates can be given.", "structure": {"host": {"cell_in_Å": {"r²SCAN": {"a": 5.44}, "HSE06": {"a": 5.432}, "PBEsol": {"a": 5.436}}, "sites_in_r²SCAN": [["Si", "8a", 0.125, 0.125, 0.125]], "origin_choice": 2, "starting_structure": "a measured one from the Crystallography Open Database"}}, "notes": ["VASP prints its BRMIX warning once in a charged cell's first, rough run, since that starts from neutral atoms' density. That one is harmless."], "run_times": ["r²SCAN relaxation in VASP, 3 runs (64 atoms): 935 to 1,529 s each on 32 vCPUs (AMD EPYC).", "r²SCAN relaxation in VASP, 2 runs (64 atoms): 193 to 745 s each on 16 vCPUs (AMD EPYC).", "r²SCAN force constants in VASP, 4 runs (64 atoms): 1,195 to 3,235 s each on 16 vCPUs (AMD EPYC, Intel Xeon).", "the change in the force constants, and the supercell's stability, 2 runs: 1 to 2 s each on 4 vCPUs (AMD EPYC, Intel Xeon)."]}